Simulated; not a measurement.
{"formula": "Sr3Si2P4", "space_group": "C2/c", "property": "spin–orbit splittings at the band edges", "method": {"name": "r²SCAN with spin–orbit coupling", "program": "dft", "known_error": "In our tests on 11 semiconductors with no atom heavier than tellurium, r²SCAN's split-off energies were typically 5% under the measured ones (in Carrier and Wei, arXiv:cond-mat/0403409), while its gaps are usually too narrow, and its spin splittings have had only one test against measurement (Sakano et al., arXiv:1205.3005)."}, "notes": ["The bands, and so the gap, were made self-consistent with spin–orbit coupling, with no atom moved.", "The crystal has an inversion, which with time reversal keeps every level twofold, so no band's spins are split.", "Coordinates of k are in the reciprocal axes of the conventional cell.", "The remaining notes are on the crystal's structure and ground state.", "The gap in r²SCAN+rVV10 is typically 20 to 30% too narrow, by our tests."], "structure": {"cell": {"a": 9.009, "b": 16.35, "c": 7.184, "beta": 122.34}, "sites": [["Sr", "4e", 0, 0.0575, 0.25], ["Sr", "4e", 0, 0.5646, 0.25], ["Sr", "4e", 0, 0.8118, 0.25], ["Si", "8f", 0.1542, 0.32, 0.3462], ["P", "8f", 0.2451, 0.4307, 0.2546], ["P", "8f", 0.2467, 0.1973, 0.2867]], "relaxed_in": "r²SCAN+rVV10", "starting_structure": "a guess, made by putting other elements into another crystal's structure, and relaxing or resizing it with learned potentials"}, "values": {"r²SCAN_gap_without_the_coupling_eV": 1.19, "r²SCAN_gap_with_the_coupling_eV": 1.19, "valence_top_at": "near k = (0.4, 0.06, −0.52)", "conduction_bottom_at": "Γ", "valence_spin_splitting_meV": 0, "valence_spin_splitting_coefficient_α_eV_Å": 0, "conduction_spin_splitting_meV": 0, "conduction_spin_splitting_coefficient_α_eV_Å": 0}, "ground_state": {"method": "r²SCAN+rVV10", "program": "dft", "energy_above_hull_meV_per_atom": 0, "magnetic_order": "none"}, "notes_on_the_results": {"notes": ["Without the coupling, neither edge is a threefold level that lies clear of the other bands, so no split-off energy is given."]}, "run_times": {"this_property": ["r²SCAN single point (18 atoms, 24 k-points): 10 s on 4 vCPUs (AMD EPYC).", "r²SCAN single point (18 atoms, 90 k-points): 12 s on 16 vCPUs (AMD EPYC).", "r²SCAN single point with band energies, 2 runs (18 atoms, 24 k-points): 9 s (bands at 20 k-points) and 10 s (bands at 45 k-points) on 16 vCPUs (AMD EPYC).", "r²SCAN single point with band energies (18 atoms, 24 k-points, bands at 15 k-points): 19 s on 4 vCPUs (AMD EPYC).", "r²SCAN+SOC single point with band energies (18 atoms, 24 k-points, with a search for the band edges over many further k-points): 26 s on 16 vCPUs (AMD EPYC).", "Together these used 17 vCPU-minutes."]}}